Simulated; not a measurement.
{"formula": "TiVMoPt", "space_group": "F-43m", "property": "magnetic ground state among collinear orders", "method": {"name": "r²SCAN", "program": "dft", "known_error": "On metals of V to Ni other than oxides and halides in our tests, it told rightly whether a magnet has a net moment or is an antiferromagnet in 82 of 96, made strong magnets' net moments 14% too large on average, and gave moments to 13 of 22 that have no magnetic order. Its competing phases and elements may have used any of our builds. Put on one zero, their energies agreed within 0.13 meV per atom in nine of ten, but about one magnetic run in fifty ended in another state."}, "notes": ["The moments are spins alone, and a site's is that within a sphere whose radius is about 0.4 of its atom's shortest bond.", "The values with spin–orbit coupling rest on a further run, with no atom moved and the spins started along c. All the others leave it out.", "The polarisation is averaged over about 0.1 eV.", "Moments that are too large can reverse the polarisation's sign, as they do in iron.", "In our tests r²SCAN made most magnetic metals' net moments too large, a few by over half. A weak moment can be several times too large, and even a large one may not be real."], "caution": "Some of these results are doubtful; see the notes after them.", "values": {"magnetic_order": "ferromagnetic", "kind_of_order_is_decided_in_this_method": true, "net_moment_μB_per_formula_unit": 1.0, "magnetisation_T": 0.2, "site_moments_μB": {"V": 1.14, "Mo": -0.31, "Pt": 0.15}, "spin_polarisation_at_fermi_level_percent": 77, "with_spin_orbit": {"sizes_of_spin_moments_μB": {"V": 1.09, "Mo": 0.3}, "net_spin_moment_μB_per_formula_unit": 0.93}, "without_it_on_the_same_k_points": {"sizes_of_spin_moments_μB": {"V": 1.13, "Mo": 0.31}, "net_spin_moment_μB_per_formula_unit": 0.98}, "list_of_orders": [{"order": "parallel spins", "energy_meV_per_magnetic_atom": 0}, {"order": "spins opposed in half of the V–V pairs at 4.38 Å (0.8 μB on V)", "energy_meV_per_magnetic_atom": 18.0}, {"order": "spins opposed in 1/4 of the V–V pairs at 4.38 Å", "energy_meV_per_magnetic_atom": 18.2}, {"order": "no moments", "energy_meV_per_magnetic_atom": 35}]}, "structure": {"cell": {"a": 6.194}, "sites": [["Ti", "4a", 0, 0, 0], ["V", "4b", 0.5, 0.5, 0.5], ["Mo", "4c", 0.25, 0.25, 0.25], ["Pt", "4d", 0.75, 0.75, 0.75]], "relaxed_in": "r²SCAN", "starting_structure": "a calculated one from the Alexandria database"}, "ground_state": {"method": "r²SCAN", "program": "dft", "energy_above_hull_meV_per_atom": 91}, "notes_on_the_results": {"notes": ["By their coarse meshes of k-points, the list's energies can be several meV off.", "The opposed moments on Mo are too small to count in the order's name, and over 0.5 μB they would make it ferrimagnetic.", "This is the lowest state found from seven collinear starts. The list's distances and energies, per V, are from rougher runs with fewer k-points, on the structure relaxed from parallel spins. With the two compared states relaxed and with the full k-points, the best other state lies 11.9 meV per V higher. The list leaves out further states, from +38 up."]}}